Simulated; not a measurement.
{"formula": "HfP2", "space_group": "I4/mcm", "property": "relaxed structure and formation energy", "method": {"name": "r²SCAN", "program": "dft", "known_error": "On compounds other than oxides and halides in our tests, it missed measured formation enthalpies by 0.06 eV per atom and volumes by 1.6% on average. Its competing phases and elements may have used any of our builds. Put on one zero, their energies agreed within 0.13 meV per atom in nine of ten, but about one magnetic run in fifty ended in another state."}, "notes": ["A learned potential took the relaxation's first steps, and DFT finished it. No distortion of lower symmetry was looked for, except any that an order of spins or orbitals brings, so the crystal may be unstable against one.", "The hull is built from a list of measured and predicted phases of these elements, in the same method. Most of those were relaxed by a learned potential and then loosely by DFT, which in a few left the potential's cell as it was.", "In our tests the cohesive energies of 22 transition metals missed by 0.4 eV per atom on average, and a compound carries its elements' errors in proportion.", "The states at the Fermi level are averaged over about 0.1 eV.", "The formation energy is relative to hcp Hf and black P (measured enthalpies usually start from red P or else from white P, which lies higher)."], "values": {"formation_energy_eV_per_atom": -1.018, "energy_above_hull_meV_per_atom": 0, "cohesive_energy_eV_per_atom": 5.4, "band_gap_eV": 0.0, "states_at_fermi_level_per_eV_per_atom": 0.13, "unenhanced_sommerfeld_coefficient_mJ_per_K2_per_mol_of_atoms": 0.31, "density_g_per_cm3": 7.81, "volume_Å3_per_atom": 17.04, "magnetic_order": "none", "formation_energy_with_spin_orbit_eV_per_atom": -1.015, "band_gap_with_spin_orbit_eV": 0.0, "states_at_fermi_level_with_spin_orbit_per_eV_per_atom": 0.13, "dimensions_of_bonding": 3, "is_polar": false, "nearest_neighbours_Å": {"P–P": 2.17, "Hf–P": 2.72}, "neighbours": {"Hf": "8 P at 2.72 Å and 2 Hf at 3.26 Å [HfP₈ square antiprism]", "P": "1 P at 2.17 Å and 4 Hf at 2.72 Å"}, "lowest_mixture_of_other_formulas": [{"formula": "HfP", "space_group": "P6_3/mmc", "share_of_atoms": 0.667, "formation_energy_eV_per_atom": -1.437, "structure_is_from": "the Materials Project"}, {"formula": "P", "space_group": "P2/c", "share_of_atoms": 0.333, "formation_energy_eV_per_atom": -0.02, "lies_below_the_elements_reference": true}], "energy_above_that_mixture_meV_per_atom": -54}, "measured": ["Measured on HfP2 (Pnma): density 8.165 g/cm³ (X-ray)."], "structure": {"cell": {"a": 5.597, "c": 6.528}, "sites": [["Hf", "4a", 0, 0, 0.25], ["P", "8h", 0.1371, 0.6371, 0]], "relaxed_in": "r²SCAN", "before_relaxation": {"source": "a calculated one from the Alexandria database", "space_group": "I4/mcm", "cell": {"a": 5.596, "c": 6.539}, "sites": [["Hf", "4a", 0, 0, 0.25], ["P", "8h", 0.1376, 0.6376, 0]]}}, "notes_on_the_results": {"notes": ["The values with spin–orbit coupling rest on a further run, with no atom moved. All the others leave it out. The coupling's change in the states at the Fermi level is only rough, above all near a band's edge, since its tetrahedra aren't corrected for the bands' curvature.", "Through its 8 P, Hf shares faces with 2 Hf, edges with 4 Hf, and corners with 8 Hf.", "Another structure of this formula, one from the Materials Project in space group Pnma, lies 6 meV per atom above the crystal.", "The relaxed crystal is itself among the listed phases, one from Alexandria.", "No lower state came from starting with parallel spins."]}, "run_times": {"relaxation_and_ground_state": ["The learned potential PET-MAD, first guess at the structure, which DFT may not use (6 atoms): 8 s on 4 vCPUs (AMD EPYC).", "r²SCAN single point, 5 runs (6 atoms): from 6 s (7×7×7 k-mesh, light settings) to 9 s (7×7×7 k-mesh, spin-polarised, light settings) on 4 vCPUs (AMD EPYC), summing to 39 s.", "r²SCAN relaxation (6 atoms, 384 k-points, 6 steps): 12 s on 4 vCPUs (AMD EPYC).", "r²SCAN relaxation (6 atoms, 10×10×10 k-mesh, 4 steps): 8 s on 16 vCPUs (AMD EPYC).", "r²SCAN single point with band energies (6 atoms, 432 k-points, bands at 194 k-points): 15 s on 4 vCPUs (AMD EPYC).", "r²SCAN single point with density of states (6 atoms, 6×6×6 k-mesh, 12×12×12 k-mesh for the density of states): 11 s on 4 vCPUs (AMD EPYC).", "r²SCAN+SOC single point with density of states (6 atoms, 6×6×6 k-mesh, 12×12×12 k-mesh for the density of states): 12 s on 16 vCPUs (AMD EPYC).", "Together these used 11 vCPU-minutes."]}}